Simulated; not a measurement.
{"material": "EuSi₂ on 4H-SiC(000-1)", "family": "contacts to silicon carbide", "design": {"semiconductor": "4H-SiC", "face": "(000-1)", "contact": "EuSi2"}, "name": "EuSi₂ on 4H-SiC(000-1)", "semiconductor": "4H-SiC", "semiconductor_face": "(000-1)", "contact": "EuSi2", "contact_structure": "ThSi₂ type", "contact_space_group": "I4_1/amd", "spin": "collinear, started from parallel moments", "terminating_element": null, "segregated_element": null, "method": "Periodic cells of alternating semiconductor and contact, each with two interfaces and its own orientation of the contact, which takes the strain. The learned potential PET-MAD chose each cell's endings and arrangement. Our DFT code then relaxed all but the semiconductor's middle in r²SCAN (PAW, 480 eV). A barrier joins r²SCAN's Fermi level to the bulk's HSE06 band edges through the electrostatic potential in that middle, with spin–orbit coupling in the valence edge. It is the named face's, and the interface energy is the mean of that face's and the opposite one's. The interface energy is against the bulk semiconductor and the strained contact, whose strain energy is r²SCAN's, at the chemical potentials given, which are in the middle of any range that is left free, and against the pure element for any added atoms. What any stress in that crystal adds to their difference is taken out. The comparison with measurements doesn't test that strain energy. The interface energy with no reservoir has each cell at the potentials that favour it least, of those that the two crystals allow. A relaxation has settled once its forces are under 0.12 eV/Å and the next step promises under 0.03 eV, or once they are under 0.35 eV/Å and two steps have gained under 0.03 eV.", "check_against_measurements": {"summary": "This method failed its comparison with measurements on such contacts. Against 8 published barriers of cleanly laid or reacted contacts on bare 6H-SiC, it was 0.39 eV off (root mean square), and 0.18 eV too high on average. Seven more, on oxygen-covered 3C-SiC, were 0.71 eV too low. Over all 15, the difference between two contacts was 0.51 eV off, which is worse than the 0.41 eV of predicting none, and had the right sign in only 12 of 23 pairs that differ by 0.2 eV or more. Most compounds, and interface energies, are unchecked. The calculated gaps are 0.11 to 0.14 eV under the measured ones in Hara's thesis (Kyoto University). So these values are this method's, and aren't known to be a real contact's.", "properties": {}}, "notes": ["with one cell, the barrier is that of the arrangement found, and another search could give a different one", "on this polar face the barrier is rough, as the potential's slope in the semiconductor's middle is followed in a straight line to the face", "every interface is clean and at 0 K; the search lets the outer 3 to 4 Å of each crystal mix, which for a reactive metal can take up most or all of the contact, as that may be only 11 Å thick", "the search is short and can miss the lowest arrangement, and the barriers have no image lowering or band bending", "the k-mesh is shifted to leave out the zone's centre, so states at a band's very edge aren't sampled; a negative barrier means that the Fermi level lies in the band, and its size is rough", "VASP supplied the band edges' small steps from the k-mesh to the true extrema, and the spin–orbit shift", "the learned potential was given Sr in place of Eu", "the search could add or remove outer atoms, so the element that meets the contact needn't be the one that usually ends this face"], "electron_barrier_eV": 2.05, "hole_barrier_eV": 1.08, "hse06_band_gap_eV": 3.14, "interface_energy_J_per_m2": 2.03, "interface_energy_with_no_reservoir_J_per_m2": 2.18, "values_are": "means over the cells", "cells_without_a_result": 0, "barrier_standard_error_eV": 0.27, "barrier_standard_error_is": "from the 0.27 eV by which such a contact's cells usually scatter", "chemical_potentials_against_the_elements_eV": {"Si": -0.36, "C": -0.36, "Eu": -1.05}, "cells": [{"contact_face": "(103)", "contact_strains_percent": [-2.2, -5.7], "area_angstrom2": 73.7, "formula": "C72Eu20Si116", "electron_barrier_eV": 2.05, "hole_barrier_eV": 1.08, "interface_energy_J_per_m2": 2.03, "rough_electron_barrier_at_the_opposite_face_eV": 0.91, "k_mesh": [4, 4, 1], "largest_force_eV_per_angstrom": 0.035, "relaxation_settled": true, "thickest_mixed_layer_angstrom": 0.0, "contact_atoms": 55, "contact_atoms_over_3.6_angstrom_from_the_semiconductors": 40, "structure_from_the_learned_potential": {"lattice_angstrom": [[6.152, 5.327, 0.0], [-4.614, 7.991, 0.0], [-0.375, -6.63, 39.777]], "species": ["Si", "Si", "Si", "Si", "Si", "Eu", "Eu", "Eu", "Eu", "Si", "Si", "Si", "Si", "Si", "Si", "Si", "Si", "Si", "Si", "Si", "Si", "Si", "C", "C", "C", "C", "C", "C", "C", "C", "C", "Si", "Si", "Si", "Si", "Si", "Si", "Si", "Si", "Si", "C", "C", "C", "C", "C", "C", "C", "C", "C", "Si", "Si", "Si", "Si", "Si", "Si", "Si", "Si", "Si", "C", "C", "C", "C", "C", "C", "C", "C", "C", "Si", "Si", "Si", "Si", "Si", "Si", "Si", "Si", "Si", "C", "C", "C", "C", "C", "C", "C", "C", "C", "Si", "Si", "Si", "Si", "Si", "Si", "Si", "Si", "Si", "C", "C", "C", "C", "C", "C", "C", "C", "C", "Si", "Si", "Si", "Si", "Si", "Si", "Si", "Si", "Si", "C", "C", "C", "C", "C", "C", "C", "C", "C", "Si", "Si", "Si", "Si", "Si", "Si", "Si", "Si", "Si", "C", "C", "C", "C", "C", "C", "C", "C", "C", "Si", "Si", "Si", "Si", "Si", "Si", "Si", "Si", "Si", "C", "C", "C", "C", "C", "C", "C", "C", "C", "Si", "Si", "Si", "Si", "Si", "Si", "Si", "Si", "Eu", "Si", "Eu", "Si", "Eu", "Eu", "Si", "Si", "Si", "Si", "Si", "Eu", "Eu", "Si", "Si", "Si", "Si", "Eu", "Eu", "Si", "Si", "Si", "Si", "Eu", "Eu", "Si", "Si", "Si", "Si", "Eu", "Eu", "Si", "Si", "Si", "Si", "Eu", "Eu", "Si", "Si", "Si", "Si", "Eu", "Eu"], "cartesian_positions_angstrom": [[-1.066, 8.164, -15.963], [2.143, 10.734, -15.484], [0.427, 6.567, -15.202], [3.659, 9.194, -14.726], [0.981, 12.1, -14.037], [3.374, 6.244, -14.02], [0.476, 3.676, -13.762], [0.66, 9.006, -13.396], [-2.034, 6.544, -13.275], [0.104, 0.619, -12.726], [3.826, 3.583, -12.513], [-2.292, 9.575, -12.374], [3.489, 8.931, -12.29], [0.012, 5.322, -10.602], [0.021, 0.043, -10.407], [-0.034, 10.725, -10.37], [-1.57, 8.089, -10.37], [3.096, 5.255, -10.394], [1.608, 8.001, -10.397], [4.584, 8.008, -10.364], [3.076, 10.592, -10.369], [1.575, 2.601, -10.305], [-1.537, 6.237, -9.899], [0.026, 8.911, -9.84], [1.548, 6.201, -9.859], [0.008, 3.545, -9.852], [1.548, 11.557, -9.836], [4.6, 6.211, -9.803], [3.059, 3.545, -9.663], [-3.093, 8.856, -9.636], [3.074, 8.878, -9.638], [-1.537, 6.225, -7.929], [1.542, 6.21, -7.917], [0.001, 3.556, -7.907], [1.543, 11.547, -7.884], [0.008, 8.892, -7.886], [4.606, 6.218, -7.875], [3.073, 3.552, -7.807], [-3.084, 8.871, -7.795], [3.075, 8.881, -7.795], [0.002, 7.107, -7.309], [-1.523, 4.457, -7.275], [1.524, 4.449, -7.262], [4.625, 4.446, -7.257], [1.527, 9.78, -7.249], [-3.071, 7.084, -7.253], [-0.017, 1.788, -7.252], [3.066, 7.09, -7.251], [-1.529, 9.759, -7.234], [4.621, 4.445, -5.348], [-0.008, 1.785, -5.349], [1.531, 4.445, -5.354], [1.532, 9.773, -5.345], [-3.072, 7.093, -5.349], [-1.533, 9.764, -5.338], [3.072, 7.096, -5.349], [-1.528, 4.449, -5.359], [0.001, 7.105, -5.372], [1.539, 11.544, -4.72], [-3.08, 8.877, -4.73], [3.076, 3.556, -4.73], [3.078, 8.882, -4.736], [-1.531, 6.219, -4.729], [0.002, 8.875, -4.725], [4.612, 6.218, -4.722], [-0.001, 3.556, -4.724], [1.532, 6.218, -4.728], [1.538, 11.543, -2.832], [-3.076, 8.879, -2.832], [3.076, 3.552, -2.832], [3.076, 8.879, -2.832], [-1.538, 6.215, -2.832], [0.0, 8.879, -2.832], [4.614, 6.215, -2.832], [0.0, 3.552, -2.832], [1.538, 6.215, -2.832], [-3.076, 5.327, -2.209], [-1.538, 7.991, -2.209], [0.0, 10.655, -2.209], [-1.538, 2.664, -2.209], [0.0, 5.327, -2.209], [1.538, 7.991, -2.209], [0.0, 0.0, -2.209], [1.538, 2.664, -2.209], [3.076, 5.327, -2.209], [-3.076, 5.327, -0.315], [-1.538, 7.991, -0.315], [0.0, 10.655, -0.315], [-1.538, 2.664, -0.315], [0.0, 5.327, -0.315], [1.538, 7.991, -0.315], [0.0, 0.0, -0.315], [1.538, 2.664, -0.315], [3.076, 5.327, -0.315], [1.538, 11.543, 0.315], [-3.076, 8.879, 0.315], [3.076, 3.552, 0.315], [3.076, 8.879, 0.315], [-1.538, 6.215, 0.315], [0.0, 8.879, 0.315], [4.614, 6.215, 0.315], [0.0, 3.552, 0.315], [1.538, 6.215, 0.315], [1.538, 11.543, 2.203], [-3.076, 8.879, 2.203], [3.076, 3.552, 2.203], [3.076, 8.879, 2.203], [-1.538, 6.215, 2.203], [0.0, 8.879, 2.203], [4.614, 6.215, 2.203], [0.0, 3.552, 2.203], [1.538, 6.215, 2.203], [4.614, 4.44, 2.826], [0.0, 1.776, 2.826], [1.538, 4.44, 2.826], [1.538, 9.767, 2.826], [-3.076, 7.103, 2.826], [-1.538, 9.767, 2.826], [3.076, 7.103, 2.826], [-1.538, 4.44, 2.826], [0.0, 7.103, 2.826], [4.622, 4.446, 4.731], [-0.001, 1.757, 4.734], [1.542, 4.439, 4.703], [1.54, 9.774, 4.724], [-3.08, 7.109, 4.732], [-1.548, 9.761, 4.725], [3.089, 7.102, 4.726], [-1.544, 4.452, 4.722], [-0.008, 7.096, 4.724], [1.544, 11.542, 5.358], [-3.068, 8.869, 5.385], [3.078, 3.556, 5.334], [3.079, 8.882, 5.356], [-1.554, 6.226, 5.397], [-0.003, 8.869, 5.336], [4.606, 6.213, 5.396], [-0.003, 3.552, 5.299], [1.544, 6.214, 5.332], [-0.001, 3.55, 7.156], [1.544, 6.21, 7.208], [0.014, 8.874, 7.21], [3.072, 3.545, 7.215], [3.097, 8.868, 7.245], [1.541, 11.598, 7.271], [-1.559, 6.23, 7.324], [-3.112, 8.844, 7.329], [4.649, 6.186, 7.348], [-0.0, 5.327, 7.762], [1.528, 2.67, 7.771], [0.003, 10.649, 7.784], [1.552, 7.972, 7.838], [-1.503, 2.686, 7.864], [1.538, 13.307, 7.936], [3.035, 5.305, 7.908], [3.056, 10.628, 7.926], [-1.5, 8.02, 7.986], [1.3, 2.883, 9.606], [0.084, 5.096, 9.604], [0.169, 10.524, 9.635], [-1.154, 2.987, 9.726], [2.602, 10.29, 9.742], [1.458, 8.067, 9.74], [2.612, 5.07, 9.782], [-0.977, 8.354, 9.844], [5.972, 5.395, 10.793], [-2.77, 5.734, 11.816], [3.07, 2.893, 12.032], [-1.746, 7.794, 12.121], [3.42, 8.053, 12.407], [0.498, 5.624, 12.542], [1.375, 10.407, 12.828], [0.262, 2.598, 13.394], [3.574, 5.276, 13.776], [-2.884, 8.877, 13.89], [0.45, 11.699, 14.51], [-2.703, 6.071, 15.142], [0.136, 8.62, 15.103], [2.327, 6.459, 15.24], [-0.706, 3.758, 15.141], [3.374, 8.365, 16.071], [0.308, 5.642, 16.255], [2.303, 3.302, 16.097], [5.569, 6.187, 16.204], [0.748, 11.161, 16.841], [-2.222, 8.369, 17.248], [2.234, 9.591, 17.58], [-0.729, 6.793, 17.973], [-0.899, 3.794, 18.692], [2.34, 6.633, 18.661], [4.354, 4.294, 18.587], [1.295, 1.58, 18.818], [5.379, 6.15, 19.712], [2.304, 3.545, 19.53], [-0.126, 9.328, 19.677], [-3.374, 6.482, 19.715], [2.881, 8.843, 20.808], [-0.31, 6.335, 20.389], [4.386, 7.247, 21.492], [1.206, 4.761, 21.077], [1.277, 1.804, 22.22], [4.194, 4.268, 22.21], [1.75, 10.075, 22.351], [-1.352, 7.513, 22.092], [-3.313, 6.635, 23.194], [-0.299, 9.313, 23.367], [1.69, 7.01, 23.193], [-1.171, 4.509, 23.153]]}, "structure_relaxed_in_r2scan": {"lattice_angstrom": [[6.152, 5.327, 0.0], [-4.614, 7.991, 0.0], [-0.799, -6.1, 38.278]], "species": ["Si", "Si", "Si", "Si", "Si", "Eu", "Eu", "Eu", "Eu", "Si", "Si", "Si", "Si", "Si", "Si", "Si", "Si", "Si", "Si", "Si", "Si", "Si", "C", "C", "C", "C", "C", "C", "C", "C", "C", "Si", "Si", "Si", "Si", "Si", "Si", "Si", "Si", "Si", "C", "C", "C", "C", "C", "C", "C", "C", "C", "Si", "Si", "Si", "Si", "Si", "Si", "Si", "Si", "Si", "C", "C", "C", "C", "C", "C", "C", "C", "C", "Si", "Si", "Si", "Si", "Si", "Si", "Si", "Si", "Si", "C", "C", "C", "C", "C", "C", "C", "C", "C", "Si", "Si", "Si", "Si", "Si", "Si", "Si", "Si", "Si", "C", "C", "C", "C", "C", "C", "C", "C", "C", "Si", "Si", "Si", "Si", "Si", "Si", "Si", "Si", "Si", "C", "C", "C", "C", "C", "C", "C", "C", "C", "Si", "Si", "Si", "Si", "Si", "Si", "Si", "Si", "Si", "C", "C", "C", "C", "C", "C", "C", "C", "C", "Si", "Si", "Si", "Si", "Si", "Si", "Si", "Si", "Si", "C", "C", "C", "C", "C", "C", "C", "C", "C", "Si", "Si", "Si", "Si", "Si", "Si", "Si", "Si", "Eu", "Si", "Eu", "Si", "Eu", "Eu", "Si", "Si", "Si", "Si", "Si", "Eu", "Eu", "Si", "Si", "Si", "Si", "Eu", "Eu", "Si", "Si", "Si", "Si", "Eu", "Eu", "Si", "Si", "Si", "Si", "Eu", "Eu", "Si", "Si", "Si", "Si", "Eu", "Eu", "Si", "Si", "Si", "Si", "Eu", "Eu"], "cartesian_positions_angstrom": [[-1.049, 8.052, -15.446], [2.132, 10.683, -15.412], [0.498, 6.472, -14.677], [3.629, 9.116, -14.547], [1.084, 11.915, -13.809], [3.444, 6.168, -13.733], [0.452, 3.614, -13.476], [0.724, 8.992, -13.186], [-2.024, 6.387, -13.039], [0.191, 0.582, -12.742], [3.662, 3.46, -12.653], [-2.218, 9.411, -12.481], [3.459, 8.904, -12.194], [0.011, 5.316, -10.608], [0.026, 0.047, -10.412], [-0.06, 10.725, -10.414], [-1.562, 8.072, -10.389], [3.09, 5.294, -10.458], [1.62, 8.003, -10.389], [4.594, 7.997, -10.324], [3.065, 10.578, -10.352], [1.581, 2.608, -10.358], [-1.542, 6.23, -9.894], [0.024, 8.915, -9.838], [1.542, 6.212, -9.844], [0.014, 3.543, -9.83], [1.532, 11.552, -9.844], [4.614, 6.208, -9.775], [3.053, 3.562, -9.697], [-3.085, 8.866, -9.658], [3.082, 8.87, -9.602], [-1.538, 6.223, -7.927], [1.539, 6.214, -7.924], [0.008, 3.553, -7.9], [1.535, 11.547, -7.893], [0.007, 8.896, -7.894], [4.608, 6.217, -7.872], [3.067, 3.558, -7.842], [-3.085, 8.875, -7.815], [3.076, 8.876, -7.779], [-0.001, 7.111, -7.3], [-1.52, 4.456, -7.261], [1.528, 4.45, -7.258], [4.619, 4.442, -7.255], [1.528, 9.781, -7.242], [-3.075, 7.087, -7.257], [-0.01, 1.786, -7.24], [3.068, 7.088, -7.236], [-1.533, 9.766, -7.24], [4.618, 4.442, -5.352], [-0.006, 1.782, -5.347], [1.532, 4.445, -5.357], [1.53, 9.774, -5.346], [-3.075, 7.094, -5.354], [-1.534, 9.766, -5.347], [3.071, 7.094, -5.346], [-1.526, 4.45, -5.355], [-0.001, 7.106, -5.373], [1.538, 11.545, -4.721], [-3.078, 8.877, -4.73], [3.075, 3.555, -4.73], [3.078, 8.882, -4.736], [-1.534, 6.22, -4.729], [0.0, 8.876, -4.726], [4.613, 6.216, -4.721], [0.001, 3.555, -4.722], [1.53, 6.218, -4.728], [1.538, 11.543, -2.832], [-3.076, 8.879, -2.832], [3.076, 3.552, -2.832], [3.076, 8.879, -2.832], [-1.538, 6.215, -2.832], [0.0, 8.879, -2.832], [4.614, 6.215, -2.832], [0.0, 3.552, -2.832], [1.538, 6.215, -2.832], [-3.076, 5.327, -2.209], [-1.538, 7.991, -2.209], [0.0, 10.655, -2.209], [-1.538, 2.664, -2.209], [0.0, 5.327, -2.209], [1.538, 7.991, -2.209], [0.0, 0.0, -2.209], [1.538, 2.664, -2.209], [3.076, 5.327, -2.209], [-3.076, 5.327, -0.315], [-1.538, 7.991, -0.315], [0.0, 10.655, -0.315], [-1.538, 2.664, -0.315], [0.0, 5.327, -0.315], [1.538, 7.991, -0.315], [0.0, 0.0, -0.315], [1.538, 2.664, -0.315], [3.076, 5.327, -0.315], [1.538, 11.543, 0.315], [-3.076, 8.879, 0.315], [3.076, 3.552, 0.315], [3.076, 8.879, 0.315], [-1.538, 6.215, 0.315], [0.0, 8.879, 0.315], [4.614, 6.215, 0.315], [0.0, 3.552, 0.315], [1.538, 6.215, 0.315], [1.538, 11.543, 2.203], [-3.076, 8.879, 2.203], [3.076, 3.552, 2.203], [3.076, 8.879, 2.203], [-1.538, 6.215, 2.203], [0.0, 8.879, 2.203], [4.614, 6.215, 2.203], [0.0, 3.552, 2.203], [1.538, 6.215, 2.203], [4.614, 4.44, 2.826], [0.0, 1.776, 2.826], [1.538, 4.44, 2.826], [1.538, 9.767, 2.826], [-3.076, 7.103, 2.826], [-1.538, 9.767, 2.826], [3.076, 7.103, 2.826], [-1.538, 4.44, 2.826], [0.0, 7.103, 2.826], [4.628, 4.434, 4.732], [0.007, 1.744, 4.739], [1.551, 4.43, 4.71], [1.548, 9.759, 4.73], [-3.068, 7.093, 4.737], [-1.539, 9.75, 4.729], [3.093, 7.088, 4.733], [-1.536, 4.44, 4.728], [0.001, 7.084, 4.731], [1.553, 11.528, 5.357], [-3.056, 8.851, 5.384], [3.088, 3.543, 5.333], [3.088, 8.866, 5.357], [-1.538, 6.213, 5.407], [0.005, 8.856, 5.34], [4.613, 6.196, 5.396], [0.006, 3.538, 5.294], [1.55, 6.203, 5.348], [0.015, 3.521, 7.148], [1.554, 6.187, 7.237], [0.03, 8.856, 7.218], [3.084, 3.52, 7.214], [3.115, 8.844, 7.247], [1.551, 11.576, 7.268], [-1.53, 6.209, 7.346], [-3.093, 8.822, 7.328], [4.659, 6.16, 7.35], [0.018, 5.284, 7.803], [1.545, 2.64, 7.762], [0.016, 10.63, 7.792], [1.572, 7.959, 7.86], [-1.487, 2.657, 7.858], [1.555, 13.282, 7.953], [3.046, 5.275, 7.922], [3.077, 10.611, 7.914], [-1.48, 8.002, 8.011], [1.338, 2.755, 9.609], [0.119, 4.968, 9.641], [0.199, 10.54, 9.655], [-1.105, 2.817, 9.72], [2.596, 10.341, 9.72], [1.498, 8.084, 9.774], [2.648, 4.972, 9.786], [-0.929, 8.364, 9.883], [5.995, 5.345, 10.805], [-2.705, 5.775, 11.747], [3.068, 2.84, 11.933], [-1.656, 7.828, 12.22], [3.474, 8.178, 12.318], [0.514, 5.713, 12.408], [1.366, 10.415, 12.624], [0.303, 2.619, 13.204], [3.568, 5.334, 13.413], [-2.824, 8.987, 14.007], [0.416, 11.73, 14.237], [-2.778, 6.074, 14.87], [0.226, 8.74, 14.874], [2.316, 6.554, 14.866], [-0.708, 3.82, 14.891], [3.315, 8.486, 15.73], [0.216, 5.805, 15.744], [2.292, 3.562, 15.74], [5.381, 6.257, 15.775], [0.718, 11.261, 16.548], [-2.372, 8.616, 16.464], [2.195, 9.646, 17.354], [-0.909, 7.001, 17.349], [-0.923, 4.054, 18.127], [2.137, 6.717, 18.108], [4.194, 4.479, 18.115], [1.147, 1.798, 18.112], [5.177, 6.435, 18.927], [2.089, 3.771, 18.917], [-0.461, 9.529, 18.956], [-3.528, 6.861, 18.953], [2.568, 9.26, 19.731], [-0.494, 6.602, 19.727], [4.048, 7.626, 20.52], [0.986, 4.977, 20.518], [0.913, 2.031, 21.281], [4.02, 4.679, 21.272], [1.49, 10.393, 21.423], [-1.624, 7.772, 21.354], [-3.739, 7.074, 22.151], [-0.686, 9.763, 22.141], [1.381, 7.512, 22.141], [-1.663, 4.86, 22.169]]}}], "notes_on_the_results": {"notes": ["the search could add or remove atoms at the chemical potentials given, as if from a reservoir, and the interface energy includes what that gained; had the two crystals been their only source, with pure elements left over, the same cells would give 2.18 J/m², or less if those elements reacted in turn", "the learned potential has this contact's own cell up to 5% from r²SCAN's, so its choice of cells is less sure", "the learned potential has no spin; in r²SCAN the moments were started parallel, and some may have turned over; no other start was tried, though another order may lie lower, and the real crystal may be antiferromagnetic or nonmagnetic"]}, "run_times": ["structure search with the learned potential PET-MAD (208 atoms): 982 s on 16 vCPUs (AMD EPYC).", "r²SCAN relaxation in our DFT code (208 atoms): 1,602 s on 16 vCPUs (Intel Xeon).", "r²SCAN single point in our DFT code (208 atoms): 9,166 s on 16 vCPUs (AMD EPYC).", "r²SCAN relaxation of the bulk contact, strained and unstrained, in our DFT code (6 atoms): 240 s on 4 vCPUs (AMD EPYC)."]}